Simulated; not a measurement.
{"formula": "Ba2MgTeO6", "space_group": "Fm-3m", "property": "Seebeck coefficient against doping and temperature", "of": {"carriers": "holes"}, "method": {"name": "Boltzmann equation at a constant relaxation time, on r²SCAN's bands with spin–orbit coupling", "program": "The DFT code and BoltzTraP2 26.3.1"}, "notes": ["BoltzTraP2 interpolated the bands from 66 k-points that symmetry leaves distinct, and misses further points near the edges by about 1 meV.", "Each mass is that of one parabolic band with as many holes and the same conductivity or Seebeck coefficient.", "While one sign of carrier conducts, the coefficient depends on how the relaxation time changes with energy, and not on its length. The second set of values has scattering in proportion to the density of states, which in doped crystals missed measurements by more, nearly always falling short, and sometimes had the wrong sign.", "Doping only moves the Fermi level in the static crystal's bands, which is crude at 10²¹ per cm³. Phonon drag and polarons are left out, and whether the crystal can be so doped or so heated isn't calculated.", "The remaining notes are on the crystal's structure and ground state.", "The gap in r²SCAN is typically 20 to 30% too narrow, by our tests."], "caution": "Some of these results are doubtful; see the notes after them.", "structure": {"cell": {"a": 8.138}, "sites": [["Ba", "8c", 0.25, 0.25, 0.25], ["Mg", "4a", 0, 0, 0], ["Te", "4b", 0.5, 0.5, 0.5], ["O", "24e", 0.2617, 0, 0]], "relaxed_in": "r²SCAN", "starting_structure": "a calculated one from the Materials Cloud three-dimensional crystals database, as copied in the data set Massive Atomic Diversity"}, "values": {"net_doping_per_cm3": [1e+18, 1e+19, 1e+20, 1e+21], "seebeck_coefficient_microvolt_per_K": {"300 K": [744, 545, 348, 161], "600 K": [813, 615, 417, 220], "900 K": [848, 650, 452, 254]}, "seebeck_coefficient_with_scattering_by_density_of_states_microvolt_per_K": {"300 K": [683, 485, 293, 132], "600 K": [780, 581, 384, 193], "900 K": [820, 622, 424, 228]}, "conductivity_over_relaxation_time_1e18_per_ohm_m_s": {"300 K": [0.013, 0.13, 1.3, 13], "600 K": [0.012, 0.12, 1.2, 11], "900 K": [0.01, 0.1, 1.0, 10]}, "fermi_level_below_the_valence_band_top_eV": {"300 K": [-0.15, -0.09, -0.03, 0.04], "600 K": [-0.37, -0.25, -0.13, 0.0], "900 K": [-0.6, -0.42, -0.24, -0.05]}, "conductivity_mass_in_electron_masses": {"300 K": [2.1, 2.1, 2.1, 2.2], "600 K": [2.4, 2.4, 2.4, 2.5], "900 K": [2.7, 2.7, 2.7, 2.8]}, "seebeck_mass_in_electron_masses": {"300 K": [6.9, 6.9, 6.9, 6.8], "600 K": [5.9, 5.9, 5.9, 5.7], "900 K": [5.2, 5.2, 5.2, 5.0]}, "highest_power_factor_over_relaxation_time_1e10_W_per_m_K2_s": {"300 K": 33, "600 K": 56, "900 K": 64}, "doping_at_that_power_factor_per_cm3": {"300 K": 1e+21, "600 K": 1e+21, "900 K": 1e+21}, "seebeck_coefficient_at_that_power_factor_microvolt_per_K": {"300 K": 161, "600 K": 220, "900 K": 254}, "gap_of_these_bands_eV": 2.91}, "ground_state": {"method": "r²SCAN", "program": "dft", "energy_above_hull_meV_per_atom": 0, "magnetic_order": "none"}, "notes_on_the_results": {"notes": ["The bands have a gap of 2.91 eV, against a gap of 2.91 eV without spin–orbit coupling.", "Within 0.3 eV of their top, the valence bands have maxima at Γ (one valley, shared by 2 bands) and at Γ (one valley, 0.02 eV lower).", "The highest power factor is sought among the dopings of 10¹⁷ to 10²¹ per cm³ that give the coefficient the carriers' own sign, and leave the Fermi level within 0.5 eV of the gap. At 300, 600 and 900 K it is still rising at one of those limits."], "on_the_method": {"known_error": "In our only tests with gaps over 1 eV in r²SCAN, on three oxides and TiCoSb, whose gaps reach 2.2 eV, it fell short of all 14 measured coefficients, typically by a third."}}, "run_times": {"this_property": ["r²SCAN+SOC single point with band energies, 2 runs (10 atoms, 4×4×4 k-mesh): 11 s (bands at 10 k-points) and 15 s (bands at 20 k-points) on 4 vCPUs (AMD EPYC).", "r²SCAN+SOC single point with band energies (10 atoms, 4×4×4 k-mesh, bands at 64 k-points): 11 s on 16 vCPUs (AMD EPYC).", "BoltzTraP2, band interpolation and Boltzmann transport (10 atoms, 10 bands, 66 irreducible k-points): 7 s on 4 vCPUs (Intel Xeon).", "BoltzTraP2, band interpolation and search for valleys (10 atoms, 10 bands, 66 irreducible k-points): 2 s on 4 vCPUs (Intel Xeon).", "Together these used 5.3 vCPU-minutes."]}}